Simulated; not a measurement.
{"material": "amorphous SiO₂/largely crystalline HfO₂ with an oxide layer of 75% Zr and 25% Sc", "family": "dipole layers between amorphous silica and largely crystalline hafnia", "design": {"dopant": "Zr", "codopant": "Sc", "share": 25}, "added_cations_1e14_per_cm2": {"Sc": 1.81, "Zr": 5.44}, "method": "Learned potentials made this structure. NEP89 quenched the two films, and PET-MAD relaxed them, and then, with every mass set to 25 u, melted the middle of the stack at 5000 K, held it at 3200 K for 4.5 ps, cooled it to 1400 K in 9 ps and then to 100 K, and relaxed it. r²SCAN at 500 eV (PAW, Γ point, dipole correction) then relaxed it for up to 12 steps, towards 0.12 eV/Å. Atoms tagged 0 stayed where the potentials put them, and those tagged 2 moved as one body. The undoped stacks' and crystalline oxides' values were calculated beforehand in the DFT code, with the same PAW files. A threshold shift is the vacuum step of a blank, which is the same stack with a layer of HfO₂, less this stack's.", "check_against_measurements": "This method missed its check: for six elements, differences between mean shifts were 0.32 V off, where 0.25 was allowed and predicting no change gives 0.44. That supports a large change's direction, and not its size. The other quantities are unchecked. Measured with Sc alone, in other stacks: −0.05 V for a whole film of its oxide, with fixed charge taken out (Adachi et al., ECS Transactions 11(4), 157, 2007). No measured shift was compared for Zr.", "limits": "There is no silicon channel, gate metal or fixed charge, and the layer was put at the interface by hand. The potentials have no explicit long-range electrostatics. PET-MAD's energies favour large dipoles more than r²SCAN's do, so it probably exaggerates differences between layers. The slab's free faces can set its gap. The melt's height is fixed by an assumed volume for each oxide, which the added thickness mostly repeats.", "note": "This is one small glass. Its step scatters from glass to glass by 0.6 to 1.2 V, depending on the layer, so only the mean of many is a prediction. A state's shares are as the DFT code divides it among the atoms, and another division would give other shares.", "zero_of_the_shifts": "The blank only adds HfO₂ to HfO₂, which should shift nothing, yet its vacuum step lies 0.26 ± 0.05 V from that of the stack with no layer, for an unknown cause. So the zero of these shifts is unsure by about that much, and those from the blank were mostly more negative than the measured ones. This layer's mean shift is negative from the blank and positive from the stack with no layer, so the calculation doesn't show which way it moves a threshold.", "threshold_shift_of_all_cells_V": {"mean": -0.095, "standard_error": 0.066, "cells": 127, "mean_from_the_stack_with_no_layer": 0.167}, "r2SCAN": {"vacuum_step_hafnia_less_silica_eV": -1.444, "slab_gap_eV": 3.825, "highest_filled_state_shares": {"O": 0.95, "Si": 0.03, "Hf": 0.0, "Zr": 0.02, "Sc": 0.0}, "lowest_empty_state_shares": {"O": 0.38, "Si": 0.0, "Hf": 0.23, "Zr": 0.31, "Sc": 0.08}, "threshold_shift_V": 0.021, "largest_force_left_eV_per_angstrom": 0.116, "dopants": {"Sc": {"effective_coordination_number": 4.92, "oxygen_bond_angstrom": 2.086, "share_of_its_oxygens_on_Si": 0.7, "share_of_its_oxygens_on_Hf": 0.3}, "Zr": {"effective_coordination_number": 5.2, "oxygen_bond_angstrom": 2.076, "share_of_its_oxygens_on_Si": 0.36, "share_of_its_oxygens_on_Hf": 0.6}}, "Si_O_Si_bridges": 41, "oxygens_on_one_Si": 14, "O_O_bonds": 0}, "structure_from_the_learned_potentials": {"cell_angstrom": [10.5, 10.5, 29.0], "elements": "O O Si O O O O O O Si Si O Si Si Si O O O Si O O O Si O O O Si Si O O Si O O O Si O Si O O Si O O O O O Si O Si O Si Si O O Si Si Si O O O O O Si O O O O Si Si O O O O Hf Hf O Hf O O Hf O Hf O O Hf Hf O Hf O Hf O O O O O O Hf O O O O O Hf O Hf O O Hf Hf O O Hf O O O O O O O O O Hf O O O O Hf O O Hf Hf Hf O O Hf O Hf Hf O O O O O Hf O O O O O O O Zr Sc O Zr O O Zr O O Sc O O Zr Zr O Zr O", "tags": "10000100011111010100010000011110100100011101110110011100100100010010101011121212111122212122221111112211112121212221212212112212111122222222112211111111111111111111111", "positions_angstrom": [[5.196, 4.214, 10.082], [2.27, 1.735, 8.303], [4.449, 5.534, 6.106], [8.019, 7.15, 5.113], [8.524, 3.012, 6.338], [9.608, 5.328, 13.025], [5.318, 6.712, 5.365], [0.569, 9.319, 8.553], [6.514, 10.289, 7.603], [2.663, 0.741, 9.535], [7.54, 7.918, 12.734], [5.654, 8.681, 9.515], [9.033, 10.316, 14.136], [0.538, 2.346, 10.744], [6.81, 8.898, 8.421], [5.283, 5.43, 12.448], [5.598, 1.404, 5.74], [8.319, 9.038, 9.053], [6.651, 0.181, 6.005], [6.735, 7.722, 7.311], [9.37, 0.597, 7.757], [2.769, 10.158, 12.799], [8.494, 4.187, 7.45], [1.124, 5.967, 8.229], [9.398, 8.479, 6.804], [2.342, 7.92, 7.082], [1.857, 1.486, 6.716], [0.262, 4.747, 9.155], [3.771, 1.065, 10.672], [3.636, 7.113, 13.572], [6.198, 4.934, 11.136], [7.057, 4.287, 8.151], [2.783, 4.861, 12.441], [2.818, 5.676, 6.012], [5.484, 4.293, 8.495], [3.241, 2.313, 13.082], [4.62, 2.615, 6.238], [8.17, 0.663, 5.568], [8.886, 5.684, 7.034], [5.508, 7.604, 10.676], [0.005, 9.758, 14.358], [3.977, 7.051, 10.935], [1.88, 10.378, 6.484], [8.153, 0.07, 15.526], [1.174, 3.592, 9.832], [10.077, 6.435, 11.873], [4.791, 5.529, 7.701], [2.909, 3.778, 13.695], [9.391, 7.21, 15.652], [1.972, 9.331, 7.717], [1.638, 6.504, 6.762], [7.45, 4.09, 11.536], [8.806, 1.315, 13.535], [3.752, 6.134, 12.279], [9.27, 1.555, 6.434], [6.573, 7.714, 5.691], [0.855, 7.294, 12.336], [0.367, 1.914, 6.157], [4.869, 4.063, 5.506], [5.208, 0.699, 12.772], [4.868, 2.918, 7.84], [9.285, 6.987, 6.152], [3.149, 9.836, 8.709], [6.509, 6.356, 10.38], [9.59, 3.572, 8.478], [6.321, 9.27, 5.219], [3.656, 0.926, 12.313], [9.541, 9.507, 8.06], [1.296, 0.933, 10.445], [3.066, 2.214, 5.918], [9.419, 2.165, 10.681], [0.346, 6.641, 5.76], [3.412, 1.421, 18.394], [6.543, 0.264, 17.458], [0.997, 4.387, 18.77], [3.144, 0.644, 22.35], [5.542, 7.656, 19.411], [8.394, 9.736, 21.871], [4.563, 4.501, 19.83], [6.643, 7.331, 23.884], [8.578, 4.902, 19.718], [0.217, 7.673, 18.409], [10.122, 5.89, 20.291], [3.682, 8.834, 16.671], [10.144, 5.892, 22.361], [3.14, 4.518, 23.834], [8.397, 3.227, 23.457], [5.333, 1.973, 17.908], [4.895, 8.479, 23.455], [3.251, 3.028, 16.885], [1.395, 7.008, 22.068], [4.892, 1.762, 22.064], [4.894, 7.01, 22.066], [3.142, 9.768, 23.818], [2.062, 8.76, 15.524], [6.223, 6.737, 17.85], [7.332, 0.276, 19.323], [6.634, 5.178, 15.874], [1.704, 3.873, 14.728], [10.47, 0.977, 20.321], [10.142, 7.33, 23.884], [3.144, 5.891, 22.361], [6.121, 8.272, 12.035], [1.025, 2.816, 19.998], [8.013, 1.876, 17.41], [6.582, 5.229, 20.155], [6.643, 5.894, 22.358], [4.17, 8.977, 19.869], [10.148, 2.077, 23.877], [2.948, 8.115, 18.501], [8.394, 8.482, 23.456], [9.675, 4.172, 16.218], [8.399, 4.486, 21.878], [1.398, 1.762, 22.059], [1.389, 9.734, 21.87], [0.187, 1.748, 15.753], [6.646, 9.774, 23.827], [1.931, 5.714, 16.951], [4.899, 9.735, 21.872], [10.149, 4.52, 23.835], [1.576, 6.344, 18.765], [3.144, 2.074, 23.884], [9.861, 10.109, 17.613], [0.592, 2.925, 12.275], [4.889, 4.484, 21.878], [4.893, 3.227, 23.459], [6.296, 1.985, 15.412], [6.644, 4.521, 23.829], [1.306, 3.819, 16.691], [6.267, 0.345, 14.312], [9.082, 1.054, 18.954], [2.722, 0.214, 16.899], [8.392, 7.011, 22.067], [10.146, 0.643, 22.351], [6.644, 2.08, 23.88], [1.394, 8.478, 23.455], [6.644, 0.645, 22.352], [3.146, 7.328, 23.887], [10.143, 9.772, 23.826], [8.395, 1.762, 22.064], [5.113, 4.903, 17.948], [3.251, 0.349, 20.155], [1.397, 3.226, 23.457], [1.394, 4.482, 21.876], [8.186, 6.24, 18.145], [1.286, 1.912, 18.232], [7.874, 9.419, 13.371], [3.211, 3.004, 19.814], [5.256, 9.944, 15.687], [9.35, 3.082, 19.494], [9.124, 8.02, 17.385], [5.337, 6.157, 14.604], [7.144, 8.653, 17.428], [5.144, 3.489, 16.384], [3.202, 5.87, 20.161], [8.787, 7.48, 11.838], [9.08, 3.209, 12.369], [8.104, 3.626, 14.205], [10.148, 5.642, 10.417], [1.904, 8.546, 13.488], [4.272, 4.279, 14.638], [4.903, 7.244, 16.306], [8.748, 2.355, 15.603], [8.621, 5.485, 14.948], [7.202, 6.856, 13.916], [0.846, 10.48, 16.274], [4.752, 10.0, 18.251]]}, "structure_after_r2SCAN": {"cell_angstrom": [10.5, 10.5, 29.0], "elements": "O O Si O O O O O O Si Si O Si Si Si O O O Si O O O Si O O O Si Si O O Si O O O Si O Si O O Si O O O O O Si O Si O Si Si O O Si Si Si O O O O O Si O O O O Si Si O O O O Hf Hf O Hf O O Hf O Hf O O Hf Hf O Hf O Hf O O O O O O Hf O O O O O Hf O Hf O O Hf Hf O O Hf O O O O O O O O O Hf O O O O Hf O O Hf Hf Hf O O Hf O Hf Hf O O O O O Hf O O O O O O O Zr Sc O Zr O O Zr O O Sc O O Zr Zr O Zr O", "tags": "10000100011111010100010000011110100100011101110110011100100100010010101011121212111122212122221111112211112121212221212212112212111122222222112211111111111111111111111", "positions_angstrom": [[5.278, 4.217, 10.092], [2.27, 1.735, 8.303], [4.449, 5.534, 6.106], [8.019, 7.15, 5.113], [8.524, 3.012, 6.338], [9.835, 5.286, 13.012], [5.318, 6.712, 5.365], [0.569, 9.319, 8.553], [6.514, 10.289, 7.603], [2.763, 0.746, 9.516], [7.79, 7.842, 12.71], [5.701, 8.688, 9.557], [9.326, 10.217, 14.089], [0.679, 2.338, 10.715], [6.81, 8.898, 8.421], [5.524, 5.415, 12.421], [5.598, 1.404, 5.74], [8.32, 9.037, 9.048], [6.651, 0.181, 6.005], [6.735, 7.722, 7.311], [9.37, 0.597, 7.757], [3.012, 10.06, 12.713], [8.494, 4.187, 7.45], [1.124, 5.967, 8.229], [9.398, 8.479, 6.804], [2.342, 7.92, 7.082], [1.857, 1.486, 6.716], [0.306, 4.708, 9.122], [3.948, 1.032, 10.588], [3.873, 7.02, 13.61], [6.371, 4.919, 11.07], [7.057, 4.287, 8.151], [3.051, 4.773, 12.421], [2.818, 5.676, 6.012], [5.484, 4.293, 8.495], [3.475, 2.214, 12.994], [4.62, 2.615, 6.238], [8.17, 0.663, 5.568], [8.886, 5.684, 7.034], [5.665, 7.582, 10.697], [0.303, 9.664, 14.301], [4.144, 7.031, 10.981], [1.88, 10.378, 6.484], [8.438, -0.07, 15.474], [1.258, 3.562, 9.744], [10.281, 6.372, 11.845], [4.791, 5.529, 7.701], [3.214, 3.67, 13.643], [9.815, 7.039, 15.659], [1.972, 9.331, 7.717], [1.638, 6.504, 6.762], [7.63, 4.082, 11.464], [9.1, 1.225, 13.511], [3.97, 6.08, 12.298], [9.27, 1.555, 6.434], [6.573, 7.714, 5.691], [1.09, 7.204, 12.262], [0.367, 1.914, 6.157], [4.869, 4.063, 5.506], [5.437, 0.588, 12.689], [4.868, 2.918, 7.84], [9.285, 6.987, 6.152], [3.149, 9.836, 8.709], [6.651, 6.346, 10.308], [9.59, 3.572, 8.478], [6.321, 9.27, 5.219], [3.89, 0.832, 12.227], [9.541, 9.507, 8.06], [1.458, 0.929, 10.494], [3.066, 2.214, 5.918], [9.571, 2.104, 10.665], [0.346, 6.641, 5.76], [3.822, 1.101, 18.332], [6.948, -0.033, 17.347], [1.515, 4.038, 18.716], [3.562, 0.19, 22.257], [5.958, 7.307, 19.317], [8.811, 9.281, 21.778], [4.985, 4.151, 19.733], [7.06, 6.876, 23.791], [8.973, 4.553, 19.615], [0.594, 7.421, 18.53], [10.545, 5.475, 20.196], [4.018, 8.606, 16.552], [10.561, 5.437, 22.268], [3.557, 4.063, 23.742], [8.815, 2.772, 23.364], [5.696, 1.685, 17.775], [5.313, 8.024, 23.362], [3.575, 2.786, 16.82], [1.813, 6.553, 21.976], [5.31, 1.308, 21.971], [5.312, 6.555, 21.973], [3.559, 9.313, 23.725], [2.348, 8.6, 15.456], [6.626, 6.475, 17.699], [7.752, -0.045, 19.204], [6.981, 5.071, 15.826], [2.02, 3.745, 14.683], [10.827, 0.628, 20.244], [10.56, 6.875, 23.791], [3.562, 5.436, 22.268], [6.351, 8.198, 12.046], [1.449, 2.454, 19.934], [8.351, 1.653, 17.356], [6.991, 4.814, 20.094], [7.06, 5.44, 22.265], [4.576, 8.618, 19.741], [10.565, 1.623, 23.785], [3.329, 7.807, 18.384], [8.812, 8.027, 23.363], [9.985, 4.011, 16.191], [8.816, 4.032, 21.785], [1.816, 1.307, 21.966], [1.807, 9.279, 21.778], [0.503, 1.616, 15.74], [7.064, 9.319, 23.734], [2.17, 5.525, 16.888], [5.317, 9.28, 21.779], [10.566, 4.065, 23.742], [1.951, 6.049, 18.751], [3.561, 1.62, 23.791], [10.251, 9.845, 17.498], [0.747, 2.974, 12.217], [5.307, 4.029, 21.786], [5.311, 2.772, 23.366], [6.633, 1.86, 15.28], [7.062, 4.066, 23.736], [1.627, 3.612, 16.626], [6.55, 0.226, 14.191], [9.493, 0.774, 18.842], [3.147, -0.003, 16.77], [8.81, 6.556, 21.974], [10.563, 0.188, 22.258], [7.061, 1.626, 23.787], [1.812, 8.023, 23.362], [7.061, 0.19, 22.259], [3.564, 6.873, 23.794], [10.561, 9.317, 23.733], [8.813, 1.307, 21.971], [5.488, 4.644, 17.866], [3.666, -0.022, 20.065], [1.814, 2.772, 23.364], [1.812, 4.028, 21.783], [8.577, 5.956, 18.092], [1.673, 1.514, 18.182], [8.153, 9.351, 13.298], [3.629, 2.648, 19.742], [5.615, 9.744, 15.569], [9.814, 2.773, 19.361], [9.559, 7.764, 17.426], [5.665, 6.004, 14.549], [7.555, 8.371, 17.316], [5.436, 3.265, 16.307], [3.625, 5.512, 20.079], [9.004, 7.416, 11.776], [9.244, 3.181, 12.328], [8.394, 3.538, 14.194], [10.25, 5.566, 10.412], [2.138, 8.451, 13.429], [4.591, 4.118, 14.568], [5.252, 7.045, 16.234], [9.049, 2.223, 15.564], [8.95, 5.38, 14.945], [7.512, 6.791, 13.91], [1.231, 10.348, 16.211], [5.156, 9.679, 18.142]]}, "run_times": ["melt and quench of 2 cells with the learned potential PET-MAD, 64 runs (167 atoms): 2,352 to 5,204 s each on 4 vCPUs (AMD EPYC, Intel Xeon).", "r²SCAN relaxation, 128 runs (167 atoms): 99 to 1,208 s each on 16 vCPUs (AMD EPYC, Intel Xeon).", "HSE06 single point, 4 runs (167 atoms): 460 to 646 s each on 16 vCPUs (AMD EPYC)."]}